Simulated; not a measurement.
{"formula": "CdP2", "space_group": "P4_32_12", "property": "relaxed structure and ground state", "method": {"name": "PBE", "program": "dft", "in_general": "The crystal is relaxed with density functional theory in a plane-wave PAW code, using PBE, a GGA functional, with spin. DFT starts from a learned potential's guess (PET-MAD or PET-OMat) where that lies near the starting structure, and from the starting structure too where the guess goes far. A few collinear magnetic orders are tried wherever a moment survives, and the relaxation keeps the starting symmetry unless such an order lowers it. All this is at 0 K, for perfectly ordered crystals, without zero-point energy, spin–orbit coupling, a Hubbard U or long-range dispersion forces."}, "values": {"volume_Å3_per_atom": 23.91, "density_g_per_cm3": 4.04, "formation_energy_eV_per_atom": -0.16, "band_gap_eV": 1.45, "least_direct_gap_eV": 1.6, "magnetic_order": "none"}, "structure": {"cell": {"a": 5.36, "c": 19.971}, "sites": [["Cd", "8b", 0.1272, 0.3468, 0.2015], ["P", "8b", 0.0202, 0.0236, 0.6259], ["P", "8b", 0.1916, 0.7133, 0.4348]], "relaxed_in": "PBE", "starting_structure": "a calculated one from the Materials Project", "before_relaxation": {"space_group": "P4_32_12", "cell": {"a": 5.316, "c": 19.846}, "sites": [["Cd", "8b", 0.127, 0.3465, 0.2016], ["P", "8b", 0.0197, 0.0243, 0.626], ["P", "8b", 0.1925, 0.7142, 0.4345]]}}, "notes_on_the_results": {"notes": ["Relaxed CdP₂: space group P4_32_12, 24 atoms in the primitive cell, 23.91 Å³ per atom, 4.04 g/cm³", "Neighbours: Cd has 4 P (1 at 2.57 and 3 at 2.62 Å) [CdP₄ tetrahedron, angles 99 to 125°]. P1 has 2 P at 2.19 and 2.23 Å (111° apart) and 2 Cd at 2.62 Å. P2 has 2 P at 2.19 and 2.23 Å (110° apart) and 2 Cd at 2.57 and 2.62 Å.", "Formation energy: −0.160 eV per atom, from hcp Cd (space group P6_3/mmc) and black P (space group Cmce; measured enthalpies usually start from red P or else from white P, which lies higher).", "Magnetism: no moments survive from a start with parallel spins.", "Band gap (PBE): 1.45 eV, indirect, from a point near k = (0.27, 0.27, 0) to a point near k = (0.08, 0.08, 0). The least direct gap is 1.60 eV, at a point near k = (0.05, 0.05, 0). Here k is in the reciprocal axes of the conventional cell."]}, "run_times": {"this_calculation": ["PBE single point, 2 runs (24 atoms): 20 s (64 k-points) and 30 s (18 k-points, spin-polarised) on 4 vCPUs (AMD EPYC).", "PBE relaxation (24 atoms, 18 k-points, 5 steps): 44 s on 4 vCPUs (AMD EPYC).", "PBE single point with band energies, 5 runs (24 atoms, 18 k-points): from 21 s (bands at 4 k-points) to 54 s (bands at 24 k-points) on 4 vCPUs (AMD EPYC), summing to 2.8 min.", "Together these used 18 vCPU-minutes."]}}